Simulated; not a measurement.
{"formula": "Ca2MgS3", "space_group": "P-3m1", "property": "dielectric response", "method": {"name": "r²SCAN perturbation theory, at 0 K", "program": "dft", "known_error": "In our tests against measurements, in r²SCAN, electronic permittivities of main-group and closed-shell compounds were typically 4% too high (65 crystals), and static ones under 20 were 4% off (85, mostly measured at room temperature)."}, "notes": ["The indices and the reflectance, at normal incidence, hold well below the gap and above the vibrations, and the polarisability is by Clausius and Mossotti's relation. A single permittivity is a mean over directions, and the single index and the reflectance follow from the mean electronic permittivity. The principal indices are listed lowest first, and the birefringence is their spread.", "Tensors have x along a and y in the plane of a and b, and a Born tensor is that of the atom at its site's listed position, with a row for each direction of the field. An element's sites are numbered in the structure's order.", "The listed frequencies are harmonic, at Γ and transverse, with each degenerate set given once. Stability away from Γ wasn't calculated.", "The remaining notes are on the crystal's structure and ground state.", "The gap in r²SCAN is typically 20 to 30% too narrow, by our tests."], "caution": "Some of these results are doubtful; see the notes after them.", "values": {"static_permittivity": 12.3, "electronic_permittivity": 4.75, "ionic_permittivity": 7.57, "refractive_index": 2.18, "principal_refractive_indices": [2.177, 2.177, 2.182], "birefringence": 0.005, "reflectance_below_the_gap": 0.138, "electronic_polarisability_Å3_per_formula_unit": 16.9, "static_permittivity_tensor": [[12.5, 0, 0], [0, 12.5, 0], [0, 0, 12.0]], "electronic_permittivity_tensor": [[4.74, 0, 0], [0, 4.74, 0], [0, 0, 4.76]], "born_charges_e": [{"site": "Ca", "mean": 2.33, "tensor": [[2.3, 0, 0], [0, 2.3, 0], [0, 0, 2.41]]}, {"site": "Mg", "mean": 2.34, "tensor": [[2.4, 0, 0], [0, 2.4, 0], [0, 0, 2.2]]}, {"site": "S1", "mean": -2.33, "tensor": [[-2.29, 0, 0], [0, -2.29, 0], [0, 0, -2.42]]}, {"site": "S2", "mean": -2.34, "tensor": [[-2.35, 0, 0], [0, -2.35, 0], [0, 0, -2.3]]}], "infrared_active_frequencies_cm-1": [138, 208, 215, 236, 237, 348], "permittivity_that_each_adds": [0.13, 1.73, 0.64, 3.3, 1.77, 0.0], "other_optical_frequencies_cm-1": [128, 213, 215, 332], "highest_polar_longitudinal_frequency_cm-1": 368}, "structure": {"cell": {"a": 3.913, "c": 9.589}, "sites": [["Ca", "2d", "1/3", "2/3", 0.3252], ["Mg", "1a", 0, 0, 0], ["S", "1b", 0, 0, 0.5], ["S", "2d", "1/3", "2/3", 0.8507]], "relaxed_in": "r²SCAN", "starting_structure": "a calculated one from the Open Quantum Materials Database"}, "ground_state": {"method": "r²SCAN", "program": "dft", "energy_above_hull_meV_per_atom": 26, "magnetic_order": "none"}, "notes_on_the_results": {"notes": ["The k-mesh may be coarse for the vibrations. It wasn't refined further, since a small error in their forces would change the static permittivity by under 4%.", "Of the 7.57 that the ions add to the mean permittivity, 3.30 comes from the vibration at 236 cm⁻¹ (kinetic energy 58% S and 41% Ca), 1.77 from that at 237 cm⁻¹ (52% S and 38% Mg) and 1.73 from that at 208 cm⁻¹ (66% S and 34% Mg). The lowest vibration that adds 0.1 or more is at 138 cm⁻¹ (52% Mg, 29% S and 19% Ca), and adds 0.13. The polar vibrations' mean frequency, weighted by what each adds and taken over inverse squares, is 223 cm⁻¹.", "The lowest optical vibration's kinetic energy is 61% Ca and 39% S, and the highest one's 44% Mg, 38% S and 17% Ca.", "The structure's symmetry forbids piezoelectricity."]}, "run_times": {"this_property": ["r²SCAN DFPT Γ-point phonons, permittivity and Born charges with their ground state (6 atoms, 72 k-points, further k-points of its own for the field's response): 35 s on 4 vCPUs (Intel Xeon)."]}}